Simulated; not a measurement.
{"formula": "Mg6Ir5Zn", "space_group": "Cmmm", "property": "relaxed structure and formation energy", "method": {"name": "r²SCAN", "program": "our DFT code", "known_error": "On alloys and other crystals with few anions or none in our tests, it missed measured formation enthalpies by 0.05 eV per atom and volumes by 1.5% on average. Its competing phases and elements may have used any of our builds. Put on one zero, their energies agreed within 0.13 meV per atom in nine of ten, but about one magnetic run in fifty ended in another state."}, "notes": ["A learned potential took the relaxation's first steps, and DFT finished it. No distortion of lower symmetry was looked for, except any that an order of spins or orbitals brings, so the crystal may be unstable against one.", "The values with spin–orbit coupling rest on a further run, with no atom moved. All the others leave it out. In our tests on six compounds, our DFT code and VASP differed by 0.01 eV per atom on average in the coupling's effect on the formation energy.", "The hull is built from a list of measured and predicted phases of these elements, in the same method. Most of those were relaxed by a learned potential and then loosely by DFT, which in a few left the potential's cell as it was.", "In our tests the cohesive energies of 22 transition metals missed by 0.4 eV per atom on average, and a compound carries its elements' errors in proportion.", "The states at the Fermi level are averaged over about 0.1 eV.", "A label such as Mg1 counts that element's sites, in the structure's order.", "The formation energy is relative to hcp Mg, fcc Ir and hcp Zn.", "Our list of phases has no other structure of this formula, so none was compared."], "structure": {"cell": {"a": 4.365, "b": 13.116, "c": 6.272}, "sites": [["Mg", "4k", 0, 0, 0.2414], ["Mg", "8n", 0, 0.3289, 0.245], ["Ir", "2b", 0.5, 0, 0], ["Ir", "4i", 0, 0.1636, 0], ["Ir", "4j", 0, 0.1616, 0.5], ["Zn", "2c", 0.5, 0, 0.5]], "relaxed_in": "r²SCAN", "before_relaxation": {"source": "a calculated one from the Alexandria database", "space_group": "Cmmm", "cell": {"a": 4.371, "b": 13.149, "c": 6.441}, "sites": [["Mg", "4k", 0, 0, 0.2407], ["Mg", "8n", 0, 0.3284, 0.2453], ["Ir", "2b", 0.5, 0, 0], ["Ir", "4i", 0, 0.1631, 0], ["Ir", "4j", 0, 0.1602, 0.5], ["Zn", "2c", 0.5, 0, 0.5]]}}, "values": {"formation_energy_eV_per_atom": -0.326, "energy_above_hull_meV_per_atom": 76, "cohesive_energy_eV_per_atom": 4.27, "band_gap_eV": 0.0, "states_at_fermi_level_per_eV_per_atom": 0.39, "unenhanced_sommerfeld_coefficient_mJ_per_K2_per_mol_of_atoms": 0.92, "density_g_per_cm3": 10.84, "volume_Å3_per_atom": 14.96, "magnetic_order": "none", "formation_energy_with_spin_orbit_eV_per_atom": -0.303, "band_gap_with_spin_orbit_eV": 0.0, "states_at_fermi_level_with_spin_orbit_per_eV_per_atom": 0.45, "dimensions_of_bonding": 3, "is_polar": false, "nearest_neighbours_Å": {"Mg–Ir": 2.63, "Mg–Zn": 2.72}, "neighbours": {"Mg1": "6 Ir (2 at 2.63, 2 at 2.66 and 2 at 2.67 Å), 2 Zn at 2.72 Å and 5 Mg (1 at 3.03 and 4 at 3.13 Å)", "Mg2": "7 Ir at 2.66 to 2.72 Å, 1 Zn at 2.76 Å and 6 Mg at 3.01 to 3.20 Å", "Ir1": "8 Mg (4 at 2.66 and 4 at 2.72 Å), 4 Ir at 3.06 Å and 2 Zn at 3.14 Å", "Ir2": "8 Mg (2 at 2.63, 2 at 2.66 and 4 at 2.67 Å) and 6 Ir (2 at 3.06, 2 at 3.14 and 2 at 3.15 Å)", "Ir3": "8 Mg (2 at 2.67, 4 at 2.71 and 2 at 2.72 Å), 2 Zn at 3.04 Å and 4 Ir (2 at 3.14 and 2 at 3.19 Å)", "Zn": "8 Mg (4 at 2.72 and 4 at 2.76 Å) and 6 Ir (4 at 3.04 and 2 at 3.14 Å)"}, "lowest_mixture_of_other_formulas": [{"formula": "MgIr", "space_group": "Cmce", "share_of_atoms": 0.667, "formation_energy_eV_per_atom": -0.401, "structure_is_from": "the Materials Project"}, {"formula": "Mg2IrZn", "space_group": "Cmcm", "share_of_atoms": 0.333, "formation_energy_eV_per_atom": -0.406, "structure_is_by_analogy": true}], "energy_above_that_mixture_meV_per_atom": 76}, "notes_on_the_results": {"notes": ["No lower state came from starting with parallel spins."]}, "run_times": {"relaxation_and_ground_state": ["The learned potential PET-MAD, first guess at the structure, which DFT may not use (12 atoms): 12 s on 4 vCPUs (Intel Xeon).", "Our DFT code, r²SCAN single point, 5 runs (12 atoms): from 8 s (48 k-points, spin-polarised) to 32 s (480 k-points) on 4 vCPUs, summing to 1.7 min.", "Our DFT code, r²SCAN relaxation, 2 runs (12 atoms): 13 s (192 k-points, 4 steps) and 28 s (480 k-points, 5 steps) on 16 vCPUs (Intel Xeon).", "Our DFT code, r²SCAN single point with band energies (12 atoms, 270 k-points, bands at 204 k-points): 9 s on 16 vCPUs (AMD EPYC).", "Our DFT code, r²SCAN single point with density of states (12 atoms, 144 k-points, 1,152-point k-mesh for the density of states): 10 s on 16 vCPUs (Intel Xeon).", "Our DFT code, r²SCAN+SOC single point with density of states (12 atoms, 144 k-points, 1,152-point k-mesh for the density of states): 31 s on 16 vCPUs (AMD EPYC).", "Together these used 32 vCPU-minutes."]}}